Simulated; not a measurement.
{"formula": "FeTi3Sb2(PO4)6", "space_group": "R3", "property": "refractive index and optical absorption", "method": {"name": "r²SCAN+U by independent particles, moved to HSE06's gap, without excitons, local fields, phonons or spin–orbit coupling", "program": "dft", "known_error": "We have no test on magnets, and in our tests on 54 other crystals with direct gaps over 1.2 eV, it missed the refractive index measured below the gap by 3% on average."}, "notes": ["In a magnet one shift for all transitions is crude, and those within an ion's own shell, which colour many such crystals, are missing. If p, d or f levels of Sb form a band edge, spin–orbit coupling mixes them, which can brighten a weak or forbidden transition, though not one that parity forbids.", "HSE06 can hold up moments and open a false gap in a compound that is really a metal, as many with one d electron or a mixed valence are.", "The onsets share the error of HSE06's gap. In our tests on 44 magnetic insulators of 3d metals, HSE06 missed the measured gap, mostly an edge of absorption, by 0.7 eV on average, and was usually too wide.", "Coordinates of k are in the reciprocal axes of the conventional cell.", "The remaining notes are on the crystal's structure and ground state.", "In our tests on oxides, the gap in r²SCAN with a U missed measured ones by 0.5 eV on average, and was about as often too wide as too narrow.", "r²SCAN+U can choose the wrong magnetic order, or give one to a crystal that really has none."], "caution": "The crystal's structure or ground state is in some doubt; see the notes after the results.", "structure": {"cell": {"a": 8.501, "c": 23.184}, "sites": [["Fe", "3a", 0, 0, 0.0158], ["Ti", "3a", 0, 0, 0.2004], ["Ti", "3a", 0, 0, 0.5046], ["Ti", "3a", 0, 0, 0.7006], ["Sb", "3a", 0, 0, 0.3749], ["Sb", "3a", 0, 0, 0.8855], ["P", "9b", 0.036, 0.3728, 0.7631], ["P", "9b", 0.0452, 0.6686, 0.265], ["O", "9b", 0.084, 0.2477, 0.0462], ["O", "9b", 0.0512, 0.2047, 0.749], ["O", "9b", -0.0067, 0.8128, 0.2577], ["O", "9b", 0.1286, 0.4537, 0.8199], ["O", "9b", 0.1665, 0.706, 0.3174], ["O", "9b", 0.1206, 0.6382, 0.2093], ["O", "9b", 0.1885, 0.7207, 0.6086], ["O", "9b", 0.1433, 0.5117, 0.1032]], "relaxed_in": "r²SCAN+U (U = 2.5 eV on Fe and 1.4 eV on Ti)", "starting_structure": "a calculated one from the Materials Project"}, "values": {"refractive_index_at_long_wavelengths": 1.82, "electronic_permittivity": 3.3, "refractive_index_at_589_nm": 1.71, "refractive_index_at_589_nm_by_polarisation": {"across c": 1.76, "along c": 1.6}, "birefringence_at_long_wavelengths": 0.044, "birefringence_at_589_nm": 0.154, "abbe_number": null, "onset_of_direct_absorption_at_1_per_μm_eV": 1.84, "onset_above_band_gap_eV": 0.01, "onset_of_direct_absorption_at_10_per_μm_eV": 1.89, "direct_absorption_at_589_nm_per_μm": 0, "efficiency_of_an_ideal_solar_cell_0.5_μm_thick_by_direct_absorption_percent": 9.2}, "ground_state": {"method": "r²SCAN+U", "program": "dft", "energy_above_hull_meV_per_atom": 66, "magnetic_order": "ferromagnetic", "kind_of_order_is_decided_in_this_method": false}, "notes_on_the_results": {"notes": ["Every transition is moved up by 0.92 eV, which makes the least direct gap 1.84 eV, as in HSE06. That is also its band gap, to within 0.02 eV.", "The transition across r²SCAN+U's least direct gap, at a point near k = (0.05, 0.09, 0.02), is weak: its Kane energy 2|p|²/m is 0.05 eV, as a mean over polarisations (0.05 across c and 0.06 along c). That is summed over the 3 transitions within about 0.03 eV of the lowest. No transition at that point up to 3.0 eV higher has a mean Kane energy of 1 eV. But absorption is strong just above that gap, so the transition across the least direct gap doesn't describe the edge.", "Up to 9 eV, the mean ε₂, smoothed by 0.1 eV, has peaks of 1.5 at 5.0 eV and 3.0 at 7.0 eV.", "The mean index doesn't rise from 656 nm to 486, where it is 2.23 and 1.84, so it has no Abbe number.", "Sunlight (AM1.5G) offers 18.8 mA/cm² above the band gap of 1.83 eV, of which a film 500 nm thick on a mirror, with no reflection at its front, absorbs 6.6. With only the radiative loss of a perfect absorber with that gap, a film's efficiency would be 9.2%.", "The remaining notes are on the crystal's structure and ground state.", "The crystal's relaxation moved far from the starting structure.", "The magnetic order is undecided, since the lowest states are too close to rank with confidence."]}, "run_times": {"this_property": ["HSE06 single point with band energies (36 atoms, 16 k-points, bands at 4 k-points, spin-polarised): 2.1 min on 16 vCPUs (AMD EPYC).", "r²SCAN+U single point with independent-particle optics (36 atoms, 108 k-points, 256 bands, k·p interpolation between the k-points, spin-polarised): 2.0 min on 16 vCPUs (AMD EPYC).", "r²SCAN+U single point with independent-particle optics (36 atoms, 108 k-points, 1 k-point for the optics, 66 empty bands, spin-polarised): 1.8 min on 16 vCPUs (AMD EPYC).", "Together these used 97 vCPU-minutes."]}}